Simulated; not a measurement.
{"fragment": "CoCl", "formula": "CoCl", "covered_by": "Si*, 16 in the cell, or 13.7 a nm²", "face": "CoSi(100)", "about": "Part of a network of reactions for the thermal atomic layer deposition of CoSi on itself. The slab was cut from the crystal at rev-vdW-DF2's lattice (a = 4.419 Å), and is 7.5 Å thick, with its lowest 50% of atoms held and Co and Si outermost. In rev-vdW-DF2 it had the lowest surface energy, by only 1 to 3%, of 29 endings of 6 low-index faces that aren't polar, each in its smallest cell, at chemical potentials midway between those of the film's equilibria with its two neighbouring solids. In rev-vdW-DF2's tests of this slab with Cl, CO and an adatom, a finer k-mesh than the energies' moved an energy of adsorption by up to 0.008 eV (0.5%), a wider cell (where the site was the same) by 0.005 eV (0.3%), and more held layers by 0.01 eV (0.7%), where the percentages are of those energies' mean size. The clean slab has no moment in rev-vdW-DF2, but r²SCAN+rVV10 has a magnetic state that is 20 meV an atom lower, which isn't used.", "method": "Plane-wave PAW DFT in our DFT code. rev-vdW-DF2 made the structures and vibrations, from starts that learned potentials proposed, and r²SCAN+rVV10, optB88-vdW and RPBE are single points on those structures. optB88-vdW is close kin to rev-vdW-DF2, so their agreement shows little. RPBE has no dispersion, so it binds large fragments too weakly, to the slab and to each other. A star marks what is adsorbed. Energies are electronic, with no zero-point energy unless they say so. PET-MAD ran with D3 dispersion. The slab is Co48Si48, with its lowest 48 atoms held, in a cell of 1.17 nm² by 25 Å, with a dipole correction. Its k-mesh is 2×2 shifted for structures and 3×3 for energies, which are extrapolated from a Gaussian smearing of 0.2 eV. Each energy had a search for lower electronic states. rev-vdW-DF2's also tested for a magnet, and the other methods have spin only where it found one. In a bond or a structure the slab's atoms are marked (s) and the layer's (l), and z is from the slab's highest atom under the layer alone. Atoms count as bonded within 1.22 times the sum of their covalent radii plus 0.1 Å, and hollows of different stacking aren't told apart. Wavenumbers are with the slab held still, so by the reduced mass the stretch of a bond to one of its atoms is too low, by up to about half where that atom is much the lighter. The layer is held still too, so the stretch of a heavy atom's bond to one of its light atoms can be several times too low. The layer serves as the surface. Its atoms stay near their places in the lowest arrangement found in which all touch the slab, and none of the slab's moves by over about 1.8 Å. Each energy is taken against that layer alone. Whatever the equation names is added to the whole layer. Whether such a layer would form, or last at a process's temperature, isn't tested here.", "the_layer_alone_in_rev-vdW-DF2": {"copies_by_their_bonds": {"Si to 1 Co and 1 Si": 6, "Si to 2 Co and 1 Si": 3, "Si to 1 Co": 2, "Si to 2 Co and 2 Si": 2, "Si to 1 Si": 2, "Si to 2 Co and 3 Si": 1}, "contacts_of_bonding_length_between_copies": {"Si–Si": 22}}, "known_errors": ["Against 9 binding energies of H, O and small molecules on Ru, Rh and Ir, derived from measurements, the mean absolute error was 0.33 eV (29% of the mean size) in rev-vdW-DF2, 0.49 (43%) in r²SCAN+rVV10, 0.33 (29%) in optB88-vdW and 0.29 (25%) in RPBE. In rev-vdW-DF2, all of them were too strong. RPBE's error is mostly that of NH₃ and two alkanes, which it binds too weakly or not at all. In rev-vdW-DF2, 7 differences between them of over 0.2 eV (0.61 on average) were 25% off, and 100% had the right sign. So rev-vdW-DF2 missed our pass mark (0.2 eV and 25%, with differences under 50% off and 85% right in sign). Trends between faces are barely tested. No measured case had a halogen, a precursor or a large ligand, or was on Mo or a compound.", "In all 26 whole reactions that were checked against tabulated enthalpies (of metal halides, carbonyls and RuO₄), all four methods put the way from the gaseous precursor to the film too far uphill, by a mean 1.6 to 1.9 eV a molecule (47% to 57% of the mean size). Their spread doesn't show this error, and how it's shared among the steps is unknown.", "That check is of clean faces. Among spectators only two values were checked, water's binding among O on Ru and CO's barrier to burning among O on Rh (with 0.44 of a layer, against the measured 0.5), and the mean absolute error was 0.18 eV (20% of the mean size) in rev-vdW-DF2, 0.33 (37%) in r²SCAN+rVV10, 0.18 (21%) in optB88-vdW and 0.27 (30%) in RPBE. These are too few for a pass.", "A lower arrangement may exist. A fragment that is no step's reactant has seldom had such a start.", "Of 161 random states and tops on covered faces, a search twice as long from another seed found one lower by over 0.1 eV for 29 (18%), by 1.12 eV at most, and only a higher one for 25. It found one for 1 of the 2 that had none.", "In 14 random cases with no spin in the narrower cells, VASP's r²SCAN+rVV10 gave the saddles' heights over their two ends within 0.008 eV of this program's on average (1.0% of their mean size), and 0.04 eV at worst."], "search": "The learned potential PET-MAD relaxed 40 starts, and then 16 changes to the lowest. Another learned potential relaxed the lowest again, with more starts. DFT relaxed 3 of the proposed structures.", "reaction": "Co(solid) + HCl(g) → CoCl* + 0.5 H2(g)", "its_energy_eV": {"covered": {"rev-vdW-DF2": -1.66, "r²SCAN+rVV10": -1.55, "optB88-vdW": -1.55, "RPBE": -1.34, "range": "0.32 eV, 21% of their mean size (0.11 eV without RPBE)", "signs": "agree"}, "clean": {"rev-vdW-DF2": -0.84, "optB88-vdW": -0.91, "RPBE": -0.59}}, "rise_from_the_clean_face_eV": {"rev-vdW-DF2": -0.83, "r²SCAN+rVV10": -0.89, "optB88-vdW": -0.64, "RPBE": -0.75, "range": "0.25 eV, 32% of their mean size (0.25 eV without RPBE)", "signs": "agree"}, "in_rev-vdW-DF2": {"bonded": "Co to 1 Co and 5 Si; Cl to 1 Si", "bonded_on_the_clean_face": "Co to 3 Co and 2 Si; Cl to 1 Co", "bonds_to_the_slab_Å": {"Co1–Si(l)": [2.21, 2.27, 2.28, 2.29], "Co1–Si(s)": [2.23], "Co1–Co(s)": [2.75], "Cl2–Si(l)": [2.22]}, "own_bonds_Å": {"Co1–Cl2": 2.49}, "bader_charge_e": -1.23, "bader_charges_e": {"Co1": -0.57, "Cl2": -0.66}, "work_function_eV": {"the_layer_alone": 4.54, "with_it": 4.67}, "structure_Å": "Co1 0.00 0.00 1.89; Cl2 -1.10 0.94 3.92; Si(s) 0.31 -0.53 -0.25; Co(s) -0.67 1.74 -0.14; Si(l) 1.30 -1.86 2.02; Si(l) -1.81 1.40 1.87; Si(l) -1.68 -1.22 1.12; Si(l) 2.04 0.70 1.15"}, "notes": ["The solid metal has r²SCAN+rVV10's own change with spin, which is larger than rev-vdW-DF2's. So no energy against it is given in that method where the surface takes rev-vdW-DF2's."], "notes_on_the_results": {"doubts": ["CoCl* moves an atom of the slab or the layer by 1.46 Å, so it doesn't simply lie on the face as that was cut.", "CoCl* on the clean face has a moment, but r²SCAN+rVV10 would make the whole slab a magnet. So that method ran without spin, and its energy includes rev-vdW-DF2's change with spin, of -0.07 eV."]}, "run_times": ["a search for a fragment's layers with the learned potential PET-MAD (120 atoms): 4,148 s on 16 vCPUs (AMD EPYC).", "anneals by molecular dynamics, and relaxations with a learned potential, and not DFT (112 atoms): 157 s on one shared H100.", "relaxations with a learned potential, and not DFT, 2 runs (112 to 114 atoms): 2 to 7 s each on one shared H100.", "rev-vdW-DF2 relaxation of a slab in our DFT code, 8 runs (112 to 114 atoms): 84 to 431 s each on 16 vCPUs (AMD EPYC, Intel Xeon).", "rev-vdW-DF2 single point on a slab in our DFT code, with a search for lower electronic states, 4 runs (112 to 114 atoms): 29 to 812 s each on 16 vCPUs (AMD EPYC, Intel Xeon).", "a search for a fragment's poses with the learned potential PET-MAD (114 atoms): 211 s on 16 vCPUs (AMD EPYC).", "r²SCAN+rVV10 single point on a slab in our DFT code, with a search for lower electronic states, 2 runs (112 to 114 atoms): 172 to 573 s each on 16 vCPUs (AMD EPYC, Intel Xeon).", "optB88-vdW single point on a slab in our DFT code, with a search for lower electronic states, 2 runs (112 to 114 atoms): 112 to 139 s each on 16 vCPUs (Intel Xeon).", "RPBE single point on a slab in our DFT code, with a search for lower electronic states, 2 runs (112 to 114 atoms): 55 to 122 s each on 16 vCPUs (Intel Xeon).", "rev-vdW-DF2 force constants of an adsorbate by finite differences in our DFT code (114 atoms): 271 s on 16 vCPUs (Intel Xeon)."]}